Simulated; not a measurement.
{"formula": "La4SnS3", "space_group": "I4/mmm", "property": "Mössbauer parameters", "of": {"nucleus": "119Sn"}, "method": {"name": "r²SCAN+rVV10", "program": "dft", "known_error": "In our tests its isomer shifts missed 27 measured ones by 0.12 mm/s on average, and its splittings were typically a quarter off, and too large for tin(II)."}, "notes": ["The parameters are for atoms at rest. Velocities are for the γ ray of 23.87 keV. The splitting has the sign of eQVzz, for the excited level's tabulated quadrupole moment Q of −132 mb (Stone, IAEA, INDC(NDS)-0833, 2021).", "The isomer shift is against CaSnO₃ or SnO₂, from the density at the nucleus by a straight line that is fitted to the measured shifts of 27 sites. How well it ranks similar crystals hasn't been tested.", "Spin–orbit coupling is left out, which can move the gradients at and beside Sn. In our tests it moved some heavy elements' by next to nothing, and Bi's in Bi₂Se₃ by over half."], "structure": {"cell": {"a": 6.075, "c": 12.11}, "sites": [["La", "4c", 0, 0.5, 0], ["La", "4e", 0, 0, 0.2589], ["Sn", "2a", 0, 0, 0], ["S", "2b", 0, 0, 0.5], ["S", "4d", 0, 0.5, 0.25]], "relaxed_in": "r²SCAN+rVV10", "starting_structure": "a calculated one from the Alexandria database"}, "values": {"sites": {"Sn": {"isomer_shift_mm_per_s": 2.08, "quadrupole_splitting_mm_per_s": 0.25, "Vzz_1e21_V_per_m2": -3.05, "asymmetry": 0, "Vzz_axis": "along c (towards a neighbouring La)"}}}, "ground_state": {"method": "r²SCAN+rVV10", "program": "dft", "energy_above_hull_meV_per_atom": 50, "magnetic_order": "none"}, "notes_on_the_results": {"notes": ["At Sn, a coarser mesh of k-points changes the quadrupole splitting by 0.02 mm/s.", "By Löwdin's projections, Sn's valence shell holds 1.33 s and 3.16 p electrons, of which the p orbital along the axis of Vzz holds 1.10 electrons, and the two across it 1.03 each on average. These counts move charge from anions to cations, so they compare only between sites with like neighbours, and to about 0.03 electron. In our tests an imbalance of under 0.2 electron followed the gradient poorly. In a few test crystals an s electron was worth about +3.6 mm/s of shift, and a p electron −0.4."]}, "run_times": {"this_property": ["r²SCAN+rVV10 single point with electric field gradients, 2 runs (8 atoms): 11 s (864 k-points) and 13 s (2,025 k-points) on 16 vCPUs.", "r²SCAN+rVV10 single point (8 atoms, 392 k-points): 23 s on 4 vCPUs (Intel Xeon).", "Together these used 7.9 vCPU-minutes."]}}